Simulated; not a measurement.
{"formula": "BaBPO5", "space_group": "P3_121", "property": "infrared spectrum", "method": {"name": "r²SCAN, from the harmonic vibrations at Γ and the Born charges", "program": "dft", "known_error": "In our tests of r²SCAN on 200 measured infrared and Raman lines of 41 crystals, half of the frequencies were within 1.6% and nine in ten within 7%, soft ones worst, but no intensity was compared with a measurement."}, "notes": ["By symmetry, the optical modes are 10A1, seen in Raman spectra alone; 13A2, seen in infrared spectra alone; and 23E, seen in both Raman and infrared spectra.", "Only a few kinds of bond are examined in naming a mode's motion, so it may also stretch others.", "The lines are at their harmonic, transverse frequencies. Stability away from Γ wasn't calculated. Intensities are areas, averaged over directions and for a mole of the formula as it's written. A relative one has the largest as 100, and is null where symmetry forbids the line. Brackets give the direction of the field that is absorbed. Only the main shares of the kinetic energy are given.", "The remaining notes are on the crystal's structure and ground state.", "The gap in r²SCAN is typically 20 to 30% too narrow, by our tests."], "values": {"infrared_active_lines": 36, "strongest_line_cm-1": 933, "its_intensity_km_per_mol": 1793, "total_intensity_km_per_mol": 6312, "highest_polar_longitudinal_frequency_cm-1": 1249, "lines": [{"frequency_cm-1": 85, "symmetry": "E (⊥ c)", "relative_intensity": 0, "raman_active": true, "kinetic_energy": "Ba 66%, O 30%"}, {"frequency_cm-1": 88, "symmetry": "A1", "relative_intensity": null, "raman_active": true, "kinetic_energy": "Ba 99%"}, {"frequency_cm-1": 91, "symmetry": "A2 (∥ c)", "relative_intensity": 0, "raman_active": false, "kinetic_energy": "O 71%, Ba 24%"}, {"frequency_cm-1": 95, "symmetry": "E (⊥ c)", "relative_intensity": 0, "raman_active": true, "kinetic_energy": "Ba 92%"}, {"frequency_cm-1": 100, "symmetry": "A2 (∥ c)", "relative_intensity": 0, "raman_active": false, "kinetic_energy": "Ba 55%, O 28%, P 17%"}, {"frequency_cm-1": 116, "symmetry": "E (⊥ c)", "relative_intensity": 1, "raman_active": true, "kinetic_energy": "O 63%, Ba 31%"}, {"frequency_cm-1": 126, "symmetry": "A2 (∥ c)", "relative_intensity": 0, "raman_active": false, "kinetic_energy": "O 86%"}, {"frequency_cm-1": 129, "symmetry": "E (⊥ c)", "relative_intensity": 11, "raman_active": true, "kinetic_energy": "O 46%, Ba 41%"}, {"frequency_cm-1": 147, "symmetry": "A2 (∥ c)", "relative_intensity": 7, "raman_active": false, "kinetic_energy": "Ba 45%, O 40%"}, {"frequency_cm-1": 156, "symmetry": "A2 (∥ c)", "relative_intensity": 0, "raman_active": false, "kinetic_energy": "O 67%, Ba 20%"}, {"frequency_cm-1": 175, "symmetry": "E (⊥ c)", "relative_intensity": 1, "raman_active": true, "kinetic_energy": "O 76%"}, {"frequency_cm-1": 220, "symmetry": "A1", "relative_intensity": null, "raman_active": true, "kinetic_energy": "O 97%"}, {"frequency_cm-1": 228, "symmetry": "E (⊥ c)", "relative_intensity": 0, "raman_active": true, "kinetic_energy": "O 73%, P 21%"}, {"frequency_cm-1": 260, "symmetry": "E (⊥ c)", "relative_intensity": 0, "raman_active": true, "kinetic_energy": "O 77%, P 22%"}, {"frequency_cm-1": 268, "symmetry": "A1", "relative_intensity": null, "raman_active": true, "kinetic_energy": "O 79%, P 19%"}, {"frequency_cm-1": 282, "symmetry": "E (⊥ c)", "relative_intensity": 0, "raman_active": true, "kinetic_energy": "O 92%"}, {"frequency_cm-1": 346, "symmetry": "A2 (∥ c)", "relative_intensity": 3, "raman_active": false, "kinetic_energy": "O 87%"}, {"frequency_cm-1": 356, "symmetry": "A1", "relative_intensity": null, "raman_active": true, "kinetic_energy": "O 89%"}, {"frequency_cm-1": 367, "symmetry": "E (⊥ c)", "relative_intensity": 0, "raman_active": true, "kinetic_energy": "O 89%"}, {"frequency_cm-1": 394, "symmetry": "E (⊥ c)", "relative_intensity": 2, "raman_active": true, "kinetic_energy": "O 92%"}, {"frequency_cm-1": 416, "symmetry": "A1", "relative_intensity": null, "raman_active": true, "kinetic_energy": "O 96%"}, {"frequency_cm-1": 462, "symmetry": "E (⊥ c)", "relative_intensity": 1, "raman_active": true, "kinetic_energy": "O 93%"}, {"frequency_cm-1": 512, "symmetry": "A2 (∥ c)", "relative_intensity": 2, "raman_active": false, "kinetic_energy": "O 66%, P 24%"}, {"frequency_cm-1": 512, "symmetry": "E (⊥ c)", "relative_intensity": 11, "raman_active": true, "kinetic_energy": "O 74%, P 23%"}, {"frequency_cm-1": 526, "symmetry": "A1", "relative_intensity": null, "raman_active": true, "kinetic_energy": "O 61%, P 38%"}, {"frequency_cm-1": 539, "symmetry": "E (⊥ c)", "relative_intensity": 0, "raman_active": true, "kinetic_energy": "O 69%, P 19%"}, {"frequency_cm-1": 543, "symmetry": "A2 (∥ c)", "relative_intensity": 14, "raman_active": false, "kinetic_energy": "O 65%, B 30%"}, {"frequency_cm-1": 567, "symmetry": "E (⊥ c)", "relative_intensity": 0, "raman_active": true, "kinetic_energy": "O 59%, P 27%"}, {"frequency_cm-1": 610, "symmetry": "A2 (∥ c)", "relative_intensity": 0, "raman_active": false, "kinetic_energy": "O 69%, B 16%"}, {"frequency_cm-1": 649, "symmetry": "E (⊥ c)", "relative_intensity": 7, "raman_active": true, "kinetic_energy": "O 89%"}, {"frequency_cm-1": 670, "symmetry": "A1", "relative_intensity": null, "raman_active": true, "kinetic_energy": "O 99%"}, {"frequency_cm-1": 748, "symmetry": "E (⊥ c)", "relative_intensity": 11, "raman_active": true, "kinetic_energy": "O 60%, B 32%"}, {"frequency_cm-1": 810, "symmetry": "A2 (∥ c)", "relative_intensity": 10, "raman_active": false, "kinetic_energy": "O 56%, B 44%", "motion": "stretches B–O"}, {"frequency_cm-1": 858, "symmetry": "E (⊥ c)", "relative_intensity": 17, "raman_active": true, "kinetic_energy": "B 61%, O 39%", "motion": "stretches B–O"}, {"frequency_cm-1": 874, "symmetry": "A2 (∥ c)", "relative_intensity": 28, "raman_active": false, "kinetic_energy": "P 40%, O 31%, B 30%", "motion": "stretches P–O"}, {"frequency_cm-1": 889, "symmetry": "E (⊥ c)", "relative_intensity": 15, "raman_active": true, "kinetic_energy": "O 76%, P 21%", "motion": "stretches P–O"}, {"frequency_cm-1": 933, "symmetry": "E (⊥ c)", "relative_intensity": 100, "raman_active": true, "kinetic_energy": "O 60%, B 30%", "motion": "stretches B–O"}, {"frequency_cm-1": 938, "symmetry": "A1", "relative_intensity": null, "raman_active": true, "kinetic_energy": "B 54%, O 46%"}, {"frequency_cm-1": 975, "symmetry": "A2 (∥ c)", "relative_intensity": 41, "raman_active": false, "kinetic_energy": "B 50%, O 48%", "motion": "stretches B–O"}, {"frequency_cm-1": 1017, "symmetry": "E (⊥ c)", "relative_intensity": 16, "raman_active": true, "kinetic_energy": "O 45%, B 44%"}, {"frequency_cm-1": 1035, "symmetry": "A1", "relative_intensity": null, "raman_active": true, "kinetic_energy": "O 66%, B 32%", "motion": "stretches B–O"}, {"frequency_cm-1": 1093, "symmetry": "E (⊥ c)", "relative_intensity": 5, "raman_active": true, "kinetic_energy": "O 58%, B 23%, P 19%", "motion": "stretches P–O"}, {"frequency_cm-1": 1100, "symmetry": "A1", "relative_intensity": null, "raman_active": true, "kinetic_energy": "O 65%, P 34%", "motion": "stretches P–O"}, {"frequency_cm-1": 1159, "symmetry": "E (⊥ c)", "relative_intensity": 4, "raman_active": true, "kinetic_energy": "O 52%, B 33%, P 15%", "motion": "stretches B–O"}, {"frequency_cm-1": 1191, "symmetry": "A2 (∥ c)", "relative_intensity": 27, "raman_active": false, "kinetic_energy": "O 55%, P 45%", "motion": "stretches P–O"}, {"frequency_cm-1": 1193, "symmetry": "E (⊥ c)", "relative_intensity": 14, "raman_active": true, "kinetic_energy": "O 54%, P 39%", "motion": "stretches P–O"}]}, "structure": {"cell": {"a": 7.136, "c": 6.996}, "sites": [["Ba", "3a", 0.3939, 0, "1/3"], ["B", "3a", 0.9068, 0, "1/3"], ["P", "3b", 0.389, 0, "5/6"], ["O", "3b", 0.9596, 0, "5/6"], ["O", "6c", 0.1391, 0.3216, 0.0368], ["O", "6c", 0.1432, 0.5702, 0.2994]], "relaxed_in": "r²SCAN", "starting_structure": "a calculated one from the Materials Project"}, "ground_state": {"method": "r²SCAN", "program": "dft", "energy_above_hull_meV_per_atom": 0, "magnetic_order": "none"}, "notes_on_the_results": {"notes": ["The Born charges, as means over directions and each element's atoms, are 2.75 for Ba, 2.56 for B, 3.47 for P and −1.76 for O. A line's dipole needn't follow from the mean Born charges, since their principal values run from −2.78 to −1.06 for O."]}, "run_times": {"this_property": ["r²SCAN DFPT Γ-point phonons, permittivity and Born charges with their ground state (24 atoms, 48 k-points, further k-points of its own for the field's response): 60 s on 16 vCPUs (AMD EPYC)."]}}